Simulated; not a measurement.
{"formula": "SnVF4", "space_group": "C2/c", "property": "dielectric response", "method": {"name": "r²SCAN+U (U = 1 eV on V) finite displacements for the vibrations and the Born charges, by forces and Berry phases, and HSE06 perturbation theory for the electronic permittivity, at 0 K, in its magnetic order", "program": "dft", "known_error": "In our tests of this method on magnetic insulators in which HSE06 gave a value, most of them with a U, the electronic permittivity was typically 5% from the measured one (12 crystals, whose mean errors reached 10%), and the static one typically 7% (15, many measured at room temperature, whose mean errors reached 21%)."}, "notes": ["Perturbation theory here doesn't take r²SCAN with spin, so the electronic permittivity is HSE06's, on the same structure.", "The indices and the reflectance, at normal incidence, hold well below the gap and above the vibrations, and the polarisability is by Clausius and Mossotti's relation. A single permittivity is a mean over directions, and the single index and the reflectance follow from the mean electronic permittivity. The principal indices are listed lowest first, and the birefringence is their spread.", "Tensors have x along a and y in the plane of a and b, and a Born tensor is that of the atom at its site's listed position, with a row for each direction of the field. An element's sites are numbered in the structure's order.", "The listed frequencies are harmonic, at Γ and transverse, with each degenerate set given once, and a negative one is imaginary. Stability away from Γ wasn't calculated.", "The values leave out spin–orbit coupling.", "The remaining notes are on the crystal's structure and ground state.", "In our tests on five chlorides and bromides, the gap in r²SCAN with a U was up to 1.5 eV too narrow. We have tested no fluoride, whose gap may be several eV too narrow.", "r²SCAN+U can choose the wrong magnetic order, or give one to a crystal that really has none."], "caution": "Some of these results are doubtful; see the notes after them.", "values": {"static_permittivity": null, "electronic_permittivity": 2.98, "ionic_permittivity": null, "refractive_index": 1.73, "principal_refractive_indices": [1.694, 1.718, 1.764], "birefringence": 0.071, "reflectance_below_the_gap": 0.071, "electronic_polarisability_Å3_per_formula_unit": 8.32, "static_permittivity_tensor": null, "electronic_permittivity_tensor": [[2.98, 0, 0.12], [0, 2.95, 0], [0.12, 0, 3.0]], "born_charges_e": [{"site": "Sn", "mean": 3.25, "tensor": [[3.12, 0, 0.99], [0, 3.08, 0], [1.03, 0, 3.56]]}, {"site": "V", "mean": 2.13, "tensor": [[2.09, 0, -0.34], [0, 2.06, 0], [-0.39, 0, 2.22]]}, {"site": "F1", "mean": -1.41, "tensor": [[-1.6, -0.02, -0.13], [-0.08, -1.46, -0.8], [-0.16, -0.75, -1.15]]}, {"site": "F2", "mean": -1.28, "tensor": [[-1.0, 0.17, -0.19], [0.16, -1.11, 0.2], [-0.17, 0.2, -1.74]]}], "infrared_active_frequencies_cm-1": [-64, 89, 114, 165, 169, 172, 188, 210, 253, 306, 343, 363, 370, 399, 426], "permittivity_that_each_adds": null, "other_optical_frequencies_cm-1": [63, 79, 103, 108, 130, 139, 168, 181, 195, 199, 235, 257, 329, 332, 355, 357, 404, 415], "highest_polar_longitudinal_frequency_cm-1": 502}, "structure": {"cell": {"a": 7.306, "b": 11.229, "c": 5.229, "beta": 125.08}, "sites": [["Sn", "4e", 0, 0.1496, 0.25], ["V", "4e", 0, 0.5784, 0.25], ["F", "8f", 0.1511, 0.2871, 0.6437], ["F", "8f", 0.1977, 0.451, 0.2267]], "relaxed_in": "r²SCAN+U (U = 1 eV on V)", "starting_structure": "a calculated one from the Alexandria database"}, "ground_state": {"method": "r²SCAN+U", "program": "dft", "energy_above_hull_meV_per_atom": 108, "magnetic_order": "antiferromagnetic"}, "notes_on_the_results": {"notes": ["The static permittivity is too unsure to count as a result. A vibration at Γ is imaginary, at 64i cm⁻¹, so in r²SCAN+U the crystal would distort, unless zero-point motion or heat holds it. The ions' response holds only at a minimum. Moving the atoms along the vibration at 64i cm⁻¹ would lower the space group to Cc. From the electrons and the real vibrations alone, the static permittivity would be 13.2 along b, and from 5.38 to 7.58 in the plane of a and c, with a mean of 8.71. That leaves out a polar vibration that came out imaginary or at zero, so a real crystal's value may be far higher for a field along that vibration's dipole.", "The lowest optical vibration's kinetic energy is 46% F and 44% Sn, and the highest one's 90% F and 10% V.", "By site, the lowest vibration's kinetic energy is 44% Sn, 29% F1 and 17% F2.", "Where the gap without exact exchange is narrow or closed, as it is here, HSE06's electronic permittivity can be far off.", "The structure's symmetry forbids piezoelectricity.", "For comparison, the crystal was relaxed again and calculated wholly in PBEsol, with a U of 2.4 eV on V. Its volume there is 0.8% smaller. Its gap on the k-mesh is then 1.30 eV. That gives a mean electronic permittivity of 3.37 and no firm static one, with the lowest vibration at 40 cm⁻¹. That relaxation, and any run in PBEsol with phonons or Berry phases, count in this record's times, but not in its values."]}, "run_times": {"this_property": ["r²SCAN+U finite-difference Γ-point phonons with their ground state (12 atoms, 120 k-points, spin-polarised): 5.2 min on 16 vCPUs (AMD EPYC).", "r²SCAN+U single point with Berry-phase polarisation, 19 runs (12 atoms, 7×7×7 k-mesh, spin-polarised): 22 to 49 s each on 16 vCPUs, summing to 12 min.", "HSE06 single point (12 atoms, 54 k-points, spin-polarised): 42 s on 16 vCPUs (AMD EPYC).", "HSE06 DFPT permittivity and Born charges with their ground state (12 atoms, 54 k-points, further k-points of its own for the field's response, spin-polarised): 4.8 min on 32 vCPUs (Intel Xeon).", "PBEsol+U single point, 2 runs (12 atoms, spin-polarised): 15 s (60 k-points) and 59 s (224 k-points) on 4 vCPUs (Intel Xeon).", "PBEsol+U relaxation (12 atoms, 60 k-points, spin-polarised, 7 steps): 13 s on 16 vCPUs (AMD EPYC).", "PBEsol+U single point with band energies, 3 runs (12 atoms, 224 k-points, spin-polarised): from 15 s (bands at 44 k-points) to 19 s (bands at 120 k-points) on 16 vCPUs (AMD EPYC), summing to 50 s.", "PBEsol+U DFPT Γ-point phonons, permittivity and Born charges with their ground state (12 atoms, 150 k-points, further k-points of its own for the field's response, spin-polarised): 1.9 min on 16 vCPUs (AMD EPYC).", "Together these used 8.2 vCPU-hours."]}}